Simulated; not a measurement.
{"formula": "SrAlF5", "space_group": "I4/m", "property": "relaxed structure and formation energy", "method": {"name": "r²SCAN", "program": "dft", "known_error": "On oxides and halides in our tests, it missed measured formation enthalpies by 0.07 eV per atom and volumes by 1% on average. Its competing phases and elements may have used any of our builds. Put on one zero, their energies agreed within 0.13 meV per atom in nine of ten, but about one magnetic run in fifty ended in another state."}, "notes": ["The hull is built from a list of measured and predicted phases of these elements, in the same method. Most of those were relaxed by a learned potential and then loosely by DFT, which in a few left the potential's cell as it was.", "A label such as Sr1 counts that element's sites, in the structure's order.", "The formation energy is relative to fcc Sr (ferromagnetic in r²SCAN, unlike the real metal; the moments lower that metal by about 8 meV per Sr atom), fcc Al and F₂ molecules.", "The gap of a halide in r²SCAN is typically 25 to 35% too narrow, by our tests."], "caution": "Some of these results are doubtful; see the notes after them.", "structure": {"cell": {"a": 14.127, "c": 7.146}, "sites": [["Sr", "8h", 0.0518, 0.2218, 0], ["Sr", "8h", 0.2536, 0.4307, 0], ["Al", "4c", 0, 0.5, 0], ["Al", "4e", 0, 0, 0.2523], ["Al", "8h", 0.1824, 0.6653, 0], ["F", "2a", 0, 0, 0], ["F", "2b", 0, 0, 0.5], ["F", "4d", 0, 0.5, 0.25], ["F", "8h", 0.065, 0.3905, 0], ["F", "8h", 0.1147, 0.5535, 0], ["F", "8h", 0.2308, 0.2545, 0], ["F", "16i", 0.0422, 0.881, 0.2425], ["F", "16i", 0.1012, 0.7096, 0.173], ["F", "16i", 0.1057, 0.2446, 0.3278]], "relaxed_in": "r²SCAN", "before_relaxation": {"source": "a calculated one from the Materials Project", "space_group": "I4", "cell": {"a": 14.4, "c": 7.233}, "sites": [["Sr", "8c", 0.0514, 0.2247, 0], ["Sr", "8c", 0.0692, 0.753, 0.4999], ["Al", "2a", 0, 0, 0.2599], ["Al", "2a", 0, 0, 0.7549], ["Al", "4b", 0, 0.5, 0.4995], ["Al", "8c", 0.1657, 0.3183, 0.499], ["F", "2a", 0, 0, 0.0074], ["F", "2a", 0, 0, 0.5075], ["F", "4b", 0, 0.5, 0.2495], ["F", "8c", 0.0379, 0.8801, 0.2517], ["F", "8c", 0.0389, 0.8804, 0.7633], ["F", "8c", 0.0545, 0.3868, 0.5004], ["F", "8c", 0.0654, 0.3917, 0.9991], ["F", "8c", 0.1016, 0.7101, 0.8258], ["F", "8c", 0.1017, 0.7114, 0.1714], ["F", "8c", 0.1051, 0.2474, 0.3263], ["F", "8c", 0.1056, 0.2466, 0.6714], ["F", "8c", 0.2323, 0.2553, 0.9981]]}}, "values": {"formation_energy_eV_per_atom": -4.046, "energy_above_hull_meV_per_atom": 11, "cohesive_energy_eV_per_atom": 5.44, "band_gap_eV": 8.07, "gap_is_direct": false, "least_direct_gap_eV": 8.12, "density_g_per_cm3": 3.9, "volume_Å3_per_atom": 12.73, "magnetic_order": "none", "dimensions_of_bonding": 3, "is_polar": false, "nearest_neighbours_Å": {"Al–F": 1.77, "Sr–F": 2.39}, "neighbours": {"Sr1": "11 F (8 at 2.39 to 2.67 and 3 at 3.22 Å)", "Sr2": "9 F at 2.46 to 2.76 Å [2 more F at 3.41 Å]", "Al1, Al2 and Al3": "6 F at 1.77 to 1.85 Å [AlF₆ octahedron, angles 84 to 96°]", "F1, F2 and F3": "2 Al at 1.77 to 1.80 Å (180° apart)", "F4": "1 Al at 1.80 Å and 2 Sr at 2.39 and 2.72 Å", "F5": "2 Al at 1.79 and 1.85 Å (146° apart) and 1 Sr at 2.62 Å", "F6, F8 and F9": "1 Al at 1.79 to 1.81 Å and 2 Sr at 2.46 to 2.76 Å", "F7": "1 Al at 1.79 Å and 3 Sr (1 at 2.60, 1 at 2.62 and 1 at 3.22 Å)"}, "shortest_distances_of_other_pairs_Å": {"Sr–Al": 3.46, "Al–Al": 3.48, "Sr–Sr": 3.98}, "lowest_mixture_of_other_formulas": [{"formula": "Sr5Al2F16", "space_group": "Ccce", "share_of_atoms": 0.657, "formation_energy_eV_per_atom": -4.128, "structure_is_from": "the Materials Project"}, {"formula": "AlF3", "space_group": "R-3c", "share_of_atoms": 0.343, "formation_energy_eV_per_atom": -3.87, "structure_is_from": "the Materials Project"}], "energy_above_that_mixture_meV_per_atom": -6}, "measured": ["Measured on SrAlF5 (P21/c): volume 12.76 Å³/atom (295 K, diffraction)."], "notes_on_the_results": {"notes": ["DFT reaches this structure both by itself and after a learned potential has taken the relaxation's first steps. No distortion of lower symmetry was looked for, except any that an order of spins or orbitals brings, so the crystal may be unstable against one.", "The crystal's relaxation began in space group I4 with 56 atoms in the primitive cell, and ended within 0.03 Å of the higher symmetry of space group I4/m.", "Through its 11 F, Sr1 shares faces with 4 Sr and 2 Al, edges with 1 Sr and 1 Al, and corners with 3 Sr and 4 Al. Through its 9 F, Sr2 shares faces with 2 Sr and 1 Al, edges with 1 Sr and 1 Al, and corners with 2 Sr and 5 Al. Through its 6 F, Al1 shares edges with 2 Sr, and corners with 2 Sr and 4 Al (Al–F–Al 146 to 180°). Through its 6 F, Al2 shares faces with 4 Sr, and corners with 4 Sr and 2 Al (Al–F–Al 180°). Through its 6 F, Al3 shares a face with 1 Sr, an edge with 1 Sr, and corners with 6 Sr and 1 Al (Al–F–Al 146°).", "The crystal lies 11 meV per atom above another structure of this formula, a measured one (COD 1545625) in space group P2_1/c. That structure has a formation energy of −4.056 eV per atom and 12.6 Å³ per atom, and is listed with 56 atoms in its primitive cell. On its own mesh of k-points, that structure's gap is 8.4 eV in r²SCAN.", "No moments survive from a start with parallel spins.", "The band gap is indirect, from the zone-boundary point k = (1, 0, 0) to Γ. The least direct gap lies at Γ. Here k is in the reciprocal axes of the conventional cell."]}, "run_times": {"relaxation_and_ground_state": ["The learned potential PET-MAD, first guess at the structure, which DFT may not use (56 atoms): 24 s on 4 vCPUs (AMD EPYC).", "r²SCAN single point, 2 runs (56 atoms, 24 k-points, spin-polarised): 31 to 32 s each on 16 vCPUs (Intel Xeon).", "r²SCAN relaxation, 3 runs (56 atoms): from 30 s (3×3×3 k-mesh, 6 steps) to 56 s (81 k-points, 2 steps) on 16 vCPUs (Intel Xeon), summing to 2.3 min.", "r²SCAN single point with band energies, 2 runs (56 atoms, 24 k-points): 44 s (bands at 16 k-points) and 1.9 min (bands at 39 k-points) on 16 vCPUs (Intel Xeon).", "Together these used 97 vCPU-minutes."]}}